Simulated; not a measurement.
{"formula": "La2SeS2", "space_group": "Immm", "property": "relaxed structure and formation energy", "method": {"name": "r²SCAN+rVV10", "program": "dft"}, "notes": ["A learned potential took the relaxation's first steps, and DFT finished it. No distortion of lower symmetry was looked for, except any that an order of spins or orbitals brings, so the crystal may be unstable against one.", "The hull is built from a list of measured and predicted phases of these elements, in the same method. Most of those were relaxed by a learned potential and then loosely by DFT, which in a few left the potential's cell as it was.", "The formation energy is relative to double hcp La, trigonal Se and orthorhombic S₈.", "The gap in r²SCAN+rVV10 is typically 20 to 30% too narrow, by our tests."], "values": {"formation_energy_eV_per_atom": -2.376, "energy_above_hull_meV_per_atom": 111, "cohesive_energy_eV_per_atom": 5.84, "band_gap_eV": 2.46, "gap_is_direct": false, "least_direct_gap_eV": 2.54, "density_g_per_cm3": 4.24, "volume_Å3_per_atom": 32.97, "magnetic_order": "none", "dimensions_of_bonding": 3, "is_polar": false, "nearest_neighbours_Å": {"La–S": 2.86, "La–Se": 3.05}, "neighbours": {"La": "4 S (2 at 2.86 and 2 at 2.87 Å) and 2 Se at 3.05 Å [LaS₄Se₂ octahedron, angles 81 to 100°]", "Se": "4 La at 3.05 Å", "S": "4 La (2 at 2.86 and 2 at 2.87 Å)"}, "lowest_mixture_of_other_formulas": [{"formula": "La2S3", "space_group": "Pnma", "share_of_atoms": 0.667, "formation_energy_eV_per_atom": -2.538, "structure_is_from": "the Materials Project"}, {"formula": "La2Se3", "space_group": "Pnma", "share_of_atoms": 0.333, "formation_energy_eV_per_atom": -2.356, "structure_is_by_analogy": true}], "energy_above_that_mixture_meV_per_atom": 101}, "structure": {"cell": {"a": 4.32, "b": 5.553, "c": 13.744}, "sites": [["La", "4i", 0, 0, 0.1563], ["Se", "2b", 0, 0.5, 0.5], ["S", "4j", 0.5, 0, 0.2936]], "relaxed_in": "r²SCAN+rVV10", "before_relaxation": {"source": "a calculated one from the Alexandria database", "space_group": "Immm", "cell": {"a": 4.342, "b": 5.539, "c": 13.909}, "sites": [["La", "4i", 0, 0, 0.1557], ["Se", "2b", 0, 0.5, 0.5], ["S", "4j", 0.5, 0, 0.2902]]}}, "notes_on_the_results": {"notes": ["Through its 2 Se and 4 S, La shares edges with 7 La, and corners with 4 La (La–S/Se–La 152 to 180°).", "The crystal lies 111 meV per atom above another structure of this formula, one from our own calculations in space group Pnma. That structure has a formation energy of −2.487 eV per atom and 25.9 Å³ per atom, and is listed with 20 atoms in its primitive cell. On its own mesh of k-points, that structure's gap is 1.1 eV in r²SCAN+rVV10.", "The relaxed crystal is itself among the listed phases, one from Alexandria.", "No moments survive from a start with parallel spins.", "The band gap is indirect, from Γ to the zone-boundary point k = (0, 0, 1). The least direct gap lies at the zone-boundary point k = (0, 0, 1). Here k is in the reciprocal axes of the conventional cell."], "on_the_method": {"known_error": "On compounds with a large volume per atom in our tests, it missed measured formation enthalpies by 0.06 eV per atom and volumes by 1.7% on average. Its competing phases and elements may have used any of our builds. Put on one zero, their energies agreed within 0.13 meV per atom in nine of ten, but about one magnetic run in fifty ended in another state."}}, "run_times": {"relaxation_and_ground_state": ["The learned potential PET-MAD, first guess at the structure, which DFT may not use (5 atoms): 16 s on 4 vCPUs (AMD EPYC).", "r²SCAN+rVV10 single point, 2 runs (5 atoms): 5 s (240 k-points) and 7 s (64 k-points, spin-polarised) on 4 vCPUs (AMD EPYC).", "r²SCAN+rVV10 relaxation (5 atoms, 64 k-points, 5 steps): 8 s on 4 vCPUs (AMD EPYC).", "r²SCAN+rVV10 single point with band energies, 2 runs (5 atoms, 64 k-points): 5 s (bands at 8 k-points) and 8 s (bands at 78 k-points) on 4 vCPUs (AMD EPYC).", "Together these used 3.3 vCPU-minutes."]}}